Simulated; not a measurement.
{"formula": "ScAu", "space_group": "P2_1/m", "property": "optical response and colour of a metal", "method": {"name": "r²SCAN", "program": "dft", "known_error": "In our tests on 21 metals, its reflectance near 633 nm missed the measured one by 4 percentage points in the median, but by 19 to 28 in copper, TiN and AuAl₂, and in an earlier test by 38 in VN."}, "notes": ["The spectrum is that of independent particles, without local fields or spin–orbit coupling. The free electrons' damping isn't calculated, but taken as 0.1 eV. The transitions between bands are smeared by 0.1 eV, and their lifetimes, which would smooth peaks and dips, are left out.", "A reflectance is a flat surface's at normal incidence, and the colour is that of its mirror reflection in daylight. They and ε are means over polarisations. The film is free-standing and has that mean ε, and the sunlight is AM1.5G. The sphere is far smaller than the wavelength, and a value for a range is a mean over photon energy. The dip is the lowest clear local minimum from 390 to 750 nm, and its place is only rough.", "r²SCAN puts the filled d bands of Au too high, so any transitions from them begin too low, in a true metal by some tenths of an eV.", "The lowest plasmon is taken as the first energy at which ε₁ rises through zero with an ε₂ under 2, or under 5 if that zero is sharp. The strongest peak of energy loss can lie far higher. Over 8 eV ε₁ often grazes zero, so the plasmon can be many eV wide, and another zero could have counted. Its energy hasn't been tested against measurement."], "structure": {"cell": {"a": 3.39, "b": 4.503, "c": 5.355, "beta": 103.16}, "sites": [["Sc", "2e", 0.1158, 0.25, 0.2819], ["Au", "2e", 0.4219, 0.25, 0.8205]], "relaxed_in": "r²SCAN", "starting_structure": "a calculated one from the Alexandria database"}, "values": {"unscreened_plasma_energy_of_free_electrons_eV": 3.95, "least_unscreened_plasma_energy_over_polarisations_eV": 3.19, "polarisation_of_plasmon_and_onset": "in the direction in which the crystal conducts best", "lowest_plasmon_eV": 12.11, "interband_onset_eV": null, "reflectance_percent": {"450 nm": 38, "550 nm": 53, "633 nm": 61, "650 nm": 62}, "permittivity_at_633_nm": {"ε1": -7.9, "ε2": 14}, "dip_in_reflectance": {"wavelength_nm": 430, "reflectance_percent": 37}, "interband_ε2": {"0.5 eV": 49, "0.75 eV": 50, "1 eV": 43, "1.25 eV": 32, "1.5 eV": 24, "2 eV": 13, "3 eV": 9.0, "5 eV": 6.4}, "plasmonic_quality_−ε1/ε2_at_633_nm": 0.57, "colour_CIELAB": {"L*": 78, "a*": 1, "b*": 16, "C*": 16}, "sunlight_absorbed_by_an_opaque_piece_percent": 40, "daylight_through_a_10_nm_film_percent": 38, "width_of_hyperbolic_range_eV": 0.0, "absorption_of_a_small_sphere_in_water_um2_per_um3": {"400 to 700 nm": 24, "700 to 1350 nm": 4.7}, "mean_interband_ε2_from_800_to_2500_nm": 40}, "ground_state": {"method": "r²SCAN", "program": "dft", "energy_above_hull_meV_per_atom": 0, "magnetic_order": "none"}, "notes_on_the_results": {"notes": ["The free electrons' plasma energy is 3.95 eV (4.7 nearly perpendicular to the bc plane, 3.7 along b and 3.2 at 5° from c). The plasmon is given for light polarised in the direction in which the crystal conducts best. That polarisation's ε₁ first rises through zero at 2.64 eV, but with an ε₂ of 8.1 that is too damped to count as a plasmon. The lowest zero that is sharp, or has little loss, is the plasmon at 12.11 eV.", "Up to 8 eV, the mean ε₂ of the transitions between bands has local peaks of 9.8 at 3.2 eV and 10 at 6.2 eV. For light polarised in the direction in which the crystal conducts best, the ε₂ of the transitions between bands is already over 1 at 0.3 eV, the lowest energy that is looked at, so no onset is given. A clear window, in which it stays under 1 just above the plasmon, is looked for only where the plasmon lies under 5 eV.", "At 633 nm, by axis, ε is −12 + 20i along c, −6.3 + 9.5i perpendicular to the bc plane and −5.5 + 12i along b. Depending on the polarisation, the reflectance runs from 57 to 67%, a contrast of 10 points.", "Between 0.5 and 5 eV, a small sphere of it in water absorbs with its most prominent peak at 3.92 eV, where its cross-section for each volume is 52 μm² per μm³ and ε is −1.0 + 6.6i for the polarisation that absorbs most. The sphere's plasmon needs ε₁ near −3.5 and a small ε₂.", "From 3.02 eV to 4.75 eV, ε₁ is negative for one polarisation and positive for another, and that is the widest of several such stretches. But to count as hyperbolic it has to be larger in size than ε₂ in both, and no such range is 0.05 eV wide. Within that stretch it comes nearest at 4.48 eV, where ε is −1.9 + 5.5i at 13° from a and 4.0 + 7.2i along b."]}, "run_times": {"this_property": ["r²SCAN single point with independent-particle optics (4 atoms, 728 k-points, 364-point k-mesh for the optics, 66 bands, k·p interpolation between the k-points): 55 s on 4 vCPUs (AMD EPYC)."]}}